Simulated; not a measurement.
{"formula": "KTl2InF6", "space_group": "P2_1/c", "property": "orbital make-up of the electronic states", "method": {"name": "r²SCAN, with Löwdin's projections of the states", "program": "our DFT code", "known_error": "In our tests on 61 crystals, our DFT code and VASP agreed within 0.05 eV on a centre and 1 point on a share nine times in ten, but another choice of orbitals often changes a share by 10 to 60% of itself, and typically moves a centre by 0.1 eV, or by 0.3 for an early metal's d and 0.7 for a metal's p."}, "notes": ["Our DFT code projects the states on free atoms' orbitals, made orthogonal by Löwdin's method, and our own script averages over energy, so counts and shares are approximate.", "A shell's centre is the mean energy of the middle 80% of its filled states, over all its element's atoms, and its marks are the means around their 10% and 90% points. Its count includes its share of the bonds, so a formally empty shell has one too.", "What a shell has below the lowest energy that is counted, as in the 2s bands of N, O and F, is left out, so its count can be short.", "Energies are from the valence-band top, and states are counted down to −12 eV, or −17 for K 3p, Tl 6s and In 5s. A shell may have gaps between its marks, so its centre is a mean and needn't be a level. Weight in a distant band can pull a mark far out, and the centre too.", "The shares of the highest filled and the lowest empty state are means over any states that are degenerate with them. Those within 0.3 eV can differ, since a flatter band nearby can outweigh that state.", "The rest of the states lies in shells that aren't named, such as most elements' outer s, or in no orbital, as between the atoms. Most metals' empty p shells aren't projected on, so their neighbours' counts and shares take in part of that weight.", "These states are calculated without spin–orbit coupling, which would split In 5p and Tl 6p.", "The remaining notes are on the crystal's structure and ground state.", "Without spin–orbit coupling, the gap in r²SCAN of a halide of Tl or Pb is typically about 10% too narrow.", "With spin–orbit coupling a gap in r²SCAN is usually too narrow, so it needn't be nearer the real one than the gap without."], "values": {"filled_shells": {"K 3p": {"electrons_per_atom": 6.0, "centre_eV": -10.39, "lower_mark_eV": -10.4, "upper_mark_eV": -10.3}, "Tl 6s": {"electrons_per_atom": 1.8, "centre_eV": -1.84, "lower_mark_eV": -3.8, "upper_mark_eV": -0.1}, "Tl 6p": {"electrons_per_atom": 0.4, "centre_eV": -2.38, "lower_mark_eV": -4.2, "upper_mark_eV": -1.3}, "In 5s": {"electrons_per_atom": 0.4, "centre_eV": -4.74, "lower_mark_eV": -4.8, "upper_mark_eV": -4.6}, "In 5p": {"electrons_per_atom": 0.6, "centre_eV": -3.35, "lower_mark_eV": -3.8, "upper_mark_eV": -2.6}, "F 2p": {"electrons_per_atom": 5.7, "centre_eV": -2.22, "lower_mark_eV": -3.8, "upper_mark_eV": -1.3}}, "shares_within_0.3_eV_of_the_valence_band_top_percent": {"Tl 6s": 50, "F 2p": 47, "Tl 6p": 1, "In 5p": 1, "the rest": 1}, "shares_within_0.3_eV_of_the_conduction_band_bottom_percent": {"Tl 6p": 67, "F 2p": 10, "In 5s": 10, "Tl 6s": 1, "the rest": 13}, "shares_of_the_highest_filled_state_percent": {"Tl 6s": 54, "F 2p": 45, "Tl 6p": 1, "the rest": 1}, "shares_of_the_lowest_empty_state_percent": {"Tl 6p": 66, "F 2p": 9, "In 5s": 9, "the rest": 16}}, "structure": {"cell": {"a": 6.169, "b": 6.676, "c": 10.979, "beta": 124.14}, "sites": [["K", "2a", 0, 0, 0], ["Tl", "4e", 0.2287, 0.042, 0.7382], ["In", "2d", 0.5, 0, 0.5], ["F", "4e", 0.1989, 0.1691, 0.4827], ["F", "4e", 0.2577, 0.751, 0.4423], ["F", "4e", 0.3503, 0.0522, 0.2787]], "relaxed_in": "r²SCAN", "starting_structure": "a calculated one from the Alexandria database"}, "ground_state": {"method": "r²SCAN", "program": "our DFT code", "energy_above_hull_meV_per_atom": 0, "magnetic_order": "none"}, "notes_on_the_results": {"notes": ["The highest energy at which K 3p holds most of the states is −10.28 eV, and the next band begins 1.55 eV above that."]}, "run_times": {"this_property": ["Our DFT code, r²SCAN single point with density of states (20 atoms, 48 k-points, 486-point k-mesh for the density of states): 48 s on 16 vCPUs (Intel Xeon)."]}}